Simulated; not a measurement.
{"formula": "Mg2FeRuAs2", "space_group": "C2/m", "property": "Mössbauer parameters", "of": {"nucleus": "99Ru"}, "method": {"name": "r²SCAN", "program": "dft", "known_error": "In our tests its isomer shifts missed 11 measured ones by 0.06 mm/s on average, of a range of 1.9."}, "notes": ["The parameters are for atoms at rest. Velocities are for the γ ray of 89.4 keV. The coupling is eQVzz, for the excited level's tabulated quadrupole moment Q of +231 mb (Stone, IAEA, INDC(NDS)-0833, 2021).", "The hyperfine field rests on the calculated magnetic order, leaves out its orbital and dipolar parts, which can be as large, and isn't given as a value. In our tests on two oxides, with parallel spins, it was 0.9 and 2.9 times the measured one.", "The isomer shift is against Ru metal, from the density at the nucleus by a straight line that is fitted to the measured shifts of 11 sites. Four of those are complex ions, which we calculated in salts of our own choice. We haven't compared this nucleus's calculated couplings with measured ones.", "The gradients are those of the magnetic state, whose order, uneven filling of the orbitals or slight distortion can give a site a gradient or an asymmetry that the structure's symmetry forbids.", "The gradient at Ru depends on how its open d shell is filled, which spin–orbit coupling, left out here, can change. In our tests on four salts of Fe with nearly degenerate d orbitals, the splittings were mostly 1.6 to 3 times too large.", "The remaining notes are on the crystal's structure and ground state.", "r²SCAN puts the magnetic metals Cr, Fe and Co too low in energy beside many of their compounds, so one that has been made can seem unstable, most of all where that element is among its competing phases.", "r²SCAN can give a metal moments that are too large, or that the real one lacks, and can choose the wrong order."], "structure": {"cell": {"a": 13.655, "b": 5.805, "c": 5.489, "beta": 113.52}, "sites": [["Mg", "4i", 0.1546, 0, 0.4169], ["Mg", "4i", 0.3323, 0, 0.0896], ["Fe", "4g", 0, 0.2786, 0], ["Ru", "4h", 0, 0.2597, 0.5], ["As", "4i", 0.1155, 0, 0.879], ["As", "4i", 0.3674, 0, 0.6178]], "relaxed_in": "r²SCAN", "starting_structure": "a calculated one from the Alexandria database"}, "values": {"sites": {"Ru": {"isomer_shift_mm_per_s": -0.63, "quadrupole_coupling_mm_per_s": -0.26, "Vzz_1e21_V_per_m2": -3.37, "asymmetry": 0.69, "Vzz_axis": "at 85° to its shortest bond (to As)", "contact_hyperfine_field_T": null}}}, "ground_state": {"method": "r²SCAN", "program": "dft", "energy_above_hull_meV_per_atom": 147, "magnetic_order": "antiferromagnetic"}, "notes_on_the_results": {"notes": ["At Ru the calculation gives a contact hyperfine field of size 16.9 T.", "By Löwdin's projections, Ru's d orbitals hold 7.73 electrons, and dxy + dx²−y² − (dxz + dyz)/2 − dz² is −0.08, with z along the axis of Vzz. These counts move charge from anions to cations, so they compare only between sites with like neighbours, and to about 0.03 electron. A positive imbalance makes Vzz more positive, but uneven p orbitals, which aren't counted, often outweigh it.", "The remaining notes are on the crystal's structure and ground state.", "The crystal's relaxation began in space group Ibam with 12 atoms in the primitive cell, and didn't keep that symmetry.", "Against the structure on which the magnetic orders were first compared, the lowest one's relaxation shifts atoms by up to 0.17 Å."]}, "run_times": {"this_property": ["r²SCAN single point with electric field gradients, 2 runs (24 atoms, spin-polarised): 2.7 min (252 k-points) and 47 min (540 k-points) on 16 vCPUs.", "r²SCAN single point (24 atoms, 252 k-points, spin-polarised): 11 min on 16 vCPUs (Intel Xeon).", "Together these used 16 vCPU-hours."]}}